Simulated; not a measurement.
{"formula": "SrCa2Zn6", "space_group": "P6/mmm", "property": "optical response and colour of a metal", "method": {"name": "r²SCAN", "program": "dft", "known_error": "In our tests on 21 metals, its reflectance near 633 nm missed the measured one by 4 percentage points in the median, but by 19 to 28 in copper, TiN and AuAl₂, and in an earlier test by 38 in VN."}, "notes": ["The spectrum is that of independent particles, without local fields or spin–orbit coupling. The free electrons' damping isn't calculated, but taken as 0.1 eV. The transitions between bands are smeared by 0.1 eV, and their lifetimes, which would smooth peaks and dips, are left out.", "A reflectance is a flat surface's at normal incidence, and the colour is that of its mirror reflection in daylight. They and ε are means over polarisations. The film is free-standing and has that mean ε, and the sunlight is AM1.5G. The sphere is far smaller than the wavelength, and a value for a range is a mean over photon energy.", "The lowest plasmon is taken as the first energy at which ε₁ rises through zero with an ε₂ under 2, or under 5 if that zero is sharp. The strongest peak of energy loss can lie far higher. Over 8 eV ε₁ often grazes zero, so the plasmon can be many eV wide, and another zero could have counted. Its energy hasn't been tested against measurement."], "values": {"unscreened_plasma_energy_of_free_electrons_eV": 5.69, "polarisation_of_plasmon_and_onset": "none, as they are those of the mean ε", "lowest_plasmon_eV": 10.92, "interband_onset_eV": null, "reflectance_percent": {"450 nm": 67, "550 nm": 66, "633 nm": 74, "650 nm": 78}, "permittivity_at_633_nm": {"ε1": -14, "ε2": 6.6}, "interband_ε2": {"0.5 eV": 50, "0.75 eV": 19, "1 eV": 19, "1.25 eV": 21, "1.5 eV": 17, "2 eV": 5.9, "3 eV": 3.9, "5 eV": 4.4}, "plasmonic_quality_−ε1/ε2_at_633_nm": 2.1, "colour_CIELAB": {"L*": 86, "a*": 3, "b*": 1, "C*": 3}, "sunlight_absorbed_by_an_opaque_piece_percent": 24, "daylight_through_a_10_nm_film_percent": 49, "width_of_hyperbolic_range_eV": 0.0, "absorption_of_a_small_sphere_in_water_um2_per_um3": {"400 to 700 nm": 42, "700 to 1350 nm": 3.8}, "mean_interband_ε2_from_800_to_2500_nm": 23}, "structure": {"cell": {"a": 7.735, "c": 3.934}, "sites": [["Sr", "1a", 0, 0, 0], ["Ca", "2c", "1/3", "2/3", 0], ["Zn", "6k", 0.3373, 0, 0.5]], "relaxed_in": "r²SCAN", "starting_structure": "a calculated one from the Alexandria database"}, "ground_state": {"method": "r²SCAN", "program": "dft", "energy_above_hull_meV_per_atom": 29, "magnetic_order": "none"}, "notes_on_the_results": {"notes": ["The free electrons' plasma energy is 5.69 eV (5.7 across c and 5.8 along c). With the transitions between bands, the lowest plasmon lies at 10.92 eV, where the mean ε₁ rises through zero and ε₂, with the free electrons' part, is 0.48. By axis, the lowest plasmons are: 3.32 eV across c and none under 8 eV (a zero at 2.19 eV is too damped) along c.", "Up to 8 eV, the mean ε₂ of the transitions between bands has a local peak of 5.7 at 4.2 eV. It is already over 1 at 0.3 eV, the lowest energy that is looked at, so no onset is given. A clear window, in which it stays under 1 just above the plasmon, is looked for only where the plasmon lies under 5 eV.", "At 633 nm, by axis, ε is −19 + 8.5i across c and −2.9 + 2.8i along c. Depending on the polarisation, it reflects 84% across c and 55% along c, a contrast of 29 points.", "Between 0.5 and 5 eV, a small sphere of it in water absorbs with its most prominent peak at 3.06 eV, where its cross-section for each volume is 174 μm² per μm³ and ε is −3.4 + 1.3i for the polarisation that absorbs most. The sphere's plasmon needs ε₁ near −3.5 and a small ε₂.", "From 2.20 eV to 2.91 eV, ε₁ is negative for one polarisation and positive for another, and that is the widest of several such stretches. But to count as hyperbolic it has to be larger in size than ε₂ in both, and no such range is 0.05 eV wide. Within that stretch it comes nearest at 2.56 eV, where ε is −8.9 + 2.7i across c and 0.95 + 7.0i along c."]}, "run_times": {"this_property": ["r²SCAN single point with independent-particle optics (9 atoms, 396 k-points, 126 bands, k·p interpolation between the k-points): 93 s on 4 vCPUs (AMD EPYC)."]}}